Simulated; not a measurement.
{"formula": "Ba6Rh2As", "space_group": "C2/m", "property": "magnetic ground state among collinear orders", "method": {"name": "r²SCAN+rVV10", "program": "dft", "known_error": "On metals with no moment on V to Ni or in an f shell in our tests, it told rightly whether a magnet has a net moment or is an antiferromagnet in 4 of 7, gave moments to 7 of 18 that have no magnetic order, and made weak magnets' moments several times too large. Its competing phases and elements may have used any of our builds. Put on one zero, their energies agreed within 0.13 meV per atom in nine of ten, but about one magnetic run in fifty ended in another state."}, "notes": ["The polarisation is averaged over about 0.1 eV."], "caution": "Some of these results are doubtful; see the notes after them.", "structure": {"cell": {"a": 17.283, "b": 5.279, "c": 7.773, "beta": 70.06}, "sites": [["Ba", "4i", 0.1702, 0, 0.1334], ["Ba", "4i", 0.1704, 0, 0.6267], ["Ba", "4i", 0.5002, 0, 0.7393], ["Rh", "4i", 0.3337, 0, 0.6578], ["As", "2a", 0, 0, 0]], "relaxed_in": "r²SCAN+rVV10", "starting_structure": "a calculated one from the Alexandria database"}, "values": {"magnetic_order": "ferromagnetic", "kind_of_order_is_decided_in_this_method": false, "net_moment_μB_per_formula_unit": 0.37, "magnetisation_T": 0.013, "spin_polarisation_at_fermi_level_percent": 16, "list_of_orders": [{"order": "parallel spins", "energy_meV_per_magnetic_atom": -8.3}, {"order": "no moments", "energy_meV_per_magnetic_atom": 0}]}, "ground_state": {"method": "r²SCAN+rVV10", "program": "dft", "energy_above_hull_meV_per_atom": 29}, "notes_on_the_results": {"notes": ["By their coarse meshes of k-points, the list's energies can be several meV off.", "The crystal's relaxation moved far from the starting structure.", "The crystal's strongest bonds, judged by their lengths, formed layers before its relaxation, and now form a three-dimensional network.", "The magnetic order is undecided, since a rougher run with opposed spins, which are slight within the atomic spheres, ended near or below parallel spins and wasn't followed up. The values are for the lowest of the other states. The moment lies between the atoms. DFT often gives a metal weak moments that the real one lacks, so this one's may not be real.", "No state is clearly lower than this one, of those found from eight collinear starts. The list's distances and energies, per Rh, are from rougher runs with fewer k-points, on the structure relaxed from parallel spins. With the two compared states relaxed and with the full k-points, the best other state lies 9.2 meV per Rh higher. Most of the moment lies outside the spheres of the atoms that count as magnetic, so these energies aren't couplings between those atoms' spins. One rougher run, whose opposed spins are slight within the atomic spheres, ended 0.8 meV per Rh above parallel spins, and isn't counted among the other states. So parallel spins may lead by less or not at all."]}}